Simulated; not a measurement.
{"formula": "Tl2NiPt3Se6", "space_group": "P-3m1", "property": "refractive index and optical absorption", "method": {"name": "r²SCAN with spin–orbit coupling, by independent particles, with the shift that would give HSE06's gap without the coupling, and without excitons, local fields or phonons", "program": "dft"}, "notes": ["Optical spectrum by independent particles, in the DFT code with r²SCAN and spin–orbit coupling, on the structure that r²SCAN relaxed, without excitons, local fields or phonons. Each transition is smeared by 0.1 eV, which limits how well an onset is placed."], "caution": "Some of these results are doubtful; see the notes after them.", "values": {"refractive_index_at_589_nm": null, "onset_of_direct_absorption_at_1_per_μm_eV": null}, "structure": {"cell": {"a": 7.321, "c": 5.91}, "sites": [["Tl", "2d", "1/3", "2/3", 0.3567], ["Ni", "1a", 0, 0, 0], ["Pt", "3e", 0.5, 0, 0], ["Se", "6i", 0.1636, 0.8364, 0.7885]], "relaxed_in": "r²SCAN", "starting_structure": "a calculated one from the Open Quantum Materials Database"}, "ground_state": {"method": "r²SCAN", "program": "dft", "energy_above_hull_meV_per_atom": 8, "magnetic_order": "none"}, "notes_on_the_results": {"notes": ["Since the unshifted direct gap with the coupling is so narrow, none of the figures in these notes is given as a value.", "Every transition is moved up by 0.21 eV, which without the coupling would make the least direct gap 0.40 eV, as in HSE06. The coupling narrows r²SCAN's least direct gap by 0.05 eV, to 0.15 eV, which the shift makes 0.36 eV. It narrows r²SCAN's band gap by 0.06 eV, and the same change turns the 0.26 eV in HSE06 into 0.20 eV.", "Averaged over polarisations, absorption reaches 1 per μm (10⁴ cm⁻¹) at 0.36 eV, which is 0.16 eV above the band gap of 0.20 eV, and 10 per μm at 0.78 eV. At 589 nm (2.10 eV) it is 33 per μm.", "Up to 7 eV, the mean ε₂, smoothed by 0.1 eV, has peaks of 31 at 1.1 eV and 17 at 2.6 eV.", "With the ions held, the mean permittivity is 30.26 in the static limit, for a long-wave index of 5.50 and a birefringence of 0.709. At 589 nm the mean refractive index is 3.75 (3.93 across c and 3.38 along c), with a birefringence of 0.547. That photon's energy lies above the direct gap, so the index there is the real part of a complex one, and can change fast with the wavelength. The mean index rises by 0.2083 from 656 to 486 nm, for an Abbe number of 13.2, which doesn't count, since the crystal absorbs at or near those wavelengths.", "Sunlight (AM1.5G) offers 69.0 mA/cm² above the band gap of 0.20 eV, of which a film 500 nm thick on a mirror, with no reflection at its front, absorbs 67.5 by direct transitions. With only the radiative loss of a perfect absorber with that gap, the film's efficiency would be 1.5%.", "Without the coupling, by the same functional and shift, absorption would reach 1 per μm at 0.40 eV, which is 0.14 eV above its band gap of 0.26 eV; at 589 nm the absorption would be 31 per μm and the index 3.94; the film's efficiency would be 3.3%.", "The shift exceeds the unshifted direct gap with the coupling, so the strength of the absorption near the edge is uncertain. With the coupling the unshifted direct gap is under 0.15 eV. In this sum one k-point at so narrow a gap stands for its whole cell of the mesh, or is missed, so the absorption near the edge and the permittivity can be out several times over.", "The remaining notes are on the crystal's structure and ground state.", "Without spin–orbit coupling, a narrow gap in r²SCAN of a compound of Sb, Te, Hg or Tl can be too wide as well as too narrow."], "on_the_method": {"known_error": "Our tests don't cover a spectrum that fails its checks."}}, "run_times": {"this_property": ["r²SCAN single point, 2 runs (12 atoms): 11 s (48 k-points) and 21 s (175 k-points) on 4 vCPUs (Intel Xeon).", "HSE06 single point with band energies, 3 runs (12 atoms, 80 k-points): from 32 s (bands at 7 k-points) to 2.2 min (bands at 15 k-points) on 16 vCPUs, summing to 4.0 min.", "HSE06 single point (12 atoms, 80 k-points): 51 s on 16 vCPUs (Intel Xeon).", "r²SCAN+SOC single point with band energies (12 atoms, 80 k-points, with a search for the band edges over many further k-points): 30 s on 16 vCPUs (Intel Xeon).", "r²SCAN+SOC ground state and band symmetries (12 atoms, 96 k-points): 82 s on 16 vCPUs (Intel Xeon).", "r²SCAN+SOC single point with independent-particle optics (12 atoms, 150 k-points, 4,050-point k-mesh for the optics, 338 bands): 19 min on 16 vCPUs (Intel Xeon).", "r²SCAN single point with independent-particle optics (12 atoms, 150 k-points, 4,050-point k-mesh for the optics, 169 bands): 1.9 min on 16 vCPUs (Intel Xeon).", "r²SCAN single point with independent-particle optics (12 atoms, 150 k-points, 169 bands, k·p interpolation between the k-points): 96 s on 4 vCPUs (Intel Xeon).", "Together these used 7.5 vCPU-hours."]}}